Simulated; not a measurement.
{"formula": "Fe9Ti7O24", "space_group": "P1", "property": "refractive index and optical absorption", "method": {"name": "r²SCAN+U by independent particles, moved to HSE06's gap, without excitons, local fields, phonons or spin–orbit coupling", "program": "dft", "known_error": "We have no test on magnets, and in our tests on 54 other crystals with direct gaps over 1.2 eV, it missed the refractive index measured below the gap by 3% on average."}, "notes": ["In a magnet one shift for all transitions is crude, and those within an ion's own shell, which colour many such crystals, are missing.", "The onsets share the error of HSE06's gap. In our tests on 44 magnetic insulators of 3d metals, HSE06 missed the measured gap, mostly an edge of absorption, by 0.7 eV on average, and was usually too wide.", "Coordinates of k are in the reciprocal axes of the conventional cell.", "The remaining notes are on the crystal's structure and ground state.", "In our tests on oxides, the gap in r²SCAN with a U missed measured ones by 0.5 eV on average, and was about as often too wide as too narrow.", "r²SCAN+U can choose the wrong magnetic order, or give one to a crystal that really has none."], "caution": "Some of these results are doubtful; see the notes after them.", "structure": {"cell": {"a": 5.103, "b": 5.52, "c": 15.081, "alpha": 83.64, "beta": 90.34, "gamma": 90.99}, "sites": [["Fe", "1a", 0, 0, 0], ["Fe", "1a", -0.0025, 0.0003, 0.7459], ["Fe", "1a", 0.0043, 0.5833, 0.6465], ["Fe", "1a", 0.0154, 0.5729, 0.1464], ["Fe", "1a", 0.0041, 0.0045, 0.4989], ["Fe", "1a", 0.5017, 0.0822, 0.3927], ["Fe", "1a", 0.499, 0.5048, 0.7502], ["Fe", "1a", 0.5083, 0.5019, 0.2486], ["Fe", "1a", 0.5194, 0.5035, 1.0026], ["Ti", "1a", 0.0105, 0.5752, 0.8967], ["Ti", "1a", 0.0031, -0.0066, 0.249], ["Ti", "1a", 0.0034, 0.5851, 0.3949], ["Ti", "1a", 0.5044, 0.0835, 0.145], ["Ti", "1a", 0.5012, 0.5034, 0.4989], ["Ti", "1a", 0.513, 0.0794, 0.8931], ["Ti", "1a", 0.51, 0.0886, 0.6429], ["O", "1a", 0.1401, 0.6417, 0.2804], ["O", "1a", 0.1475, 0.641, 0.7829], ["O", "1a", 0.1794, 0.9388, 0.1259], ["O", "1a", 0.1764, 0.9468, 0.6283], ["O", "1a", 0.1898, 0.3109, 0.4449], ["O", "1a", 0.2011, 0.3016, 0.9417], ["O", "1a", 0.306, 0.7679, 0.4509], ["O", "1a", 0.3294, 0.7934, 0.9425], ["O", "1a", 0.3424, 0.1259, 0.2683], ["O", "1a", 0.3515, 0.1281, 0.7805], ["O", "1a", 0.3832, 0.436, 0.1201], ["O", "1a", 0.3682, 0.4366, 0.6149], ["O", "1a", 0.6304, 0.1355, 0.0243], ["O", "1a", 0.6322, 0.1438, 0.5266], ["O", "1a", 0.667, 0.4522, 0.3749], ["O", "1a", 0.6818, 0.4283, 0.8771], ["O", "1a", 0.6948, 0.8175, 0.6928], ["O", "1a", 0.7043, 0.8172, 0.1917], ["O", "1a", 0.8044, 0.2872, 0.6989], ["O", "1a", 0.8236, 0.2701, 0.198], ["O", "1a", 0.8306, 0.9404, 0.8671], ["O", "1a", 0.8326, 0.6435, 0.5169], ["O", "1a", 0.8666, 0.6416, 0.0161], ["O", "1a", 0.869, 0.9399, 0.3636]], "relaxed_in": "r²SCAN+U (U = 2.5 eV on Fe and 1.4 eV on Ti)", "starting_structure": "a calculated one from the Materials Project"}, "values": {"refractive_index_at_long_wavelengths": 2.36, "electronic_permittivity": 5.58, "refractive_index_at_589_nm": 2.56, "refractive_index_at_589_nm_by_polarisation": {"at 33° from b": 2.45, "at 20° from a": 2.59, "at 43° from c": 2.62}, "birefringence_at_long_wavelengths": 0.142, "birefringence_at_589_nm": 0.175, "abbe_number": null, "onset_of_direct_absorption_at_1_per_μm_eV": 2.29, "onset_above_band_gap_eV": 0.73, "onset_of_direct_absorption_at_10_per_μm_eV": 2.91, "direct_absorption_at_589_nm_per_μm": 0.58, "efficiency_of_an_ideal_solar_cell_0.5_μm_thick_by_direct_absorption_percent": 15.0}, "ground_state": {"method": "r²SCAN+U", "program": "dft", "energy_above_hull_meV_per_atom": 15, "magnetic_order": "ferrimagnetic", "kind_of_order_is_decided_in_this_method": false}, "notes_on_the_results": {"notes": ["Every transition is moved up by 0.45 eV, which makes the least direct gap 1.73 eV, as in HSE06. The band gap in HSE06 is 1.56 eV, and without a phonon or the flip of a spin nothing is absorbed between the two.", "The transition across r²SCAN+U's least direct gap, at a point near k = (−0.42, 0.21, 0.25), is forbidden or nearly so: its Kane energy 2|p|²/m is under 0.01 eV. The first transition at that point whose mean Kane energy is 1 eV or more lies 2.64 eV higher.", "Direct absorption that is under 1 per μm, but can still matter in a thick piece, begins at the least direct gap of 1.73 eV.", "Some polarisation reaches 1 per μm at 1.95 eV, but from 2.11 to 2.27 eV none does, and only at 2.35 eV do they all. The first polarisation lies along c and the last at 38° from a, 88° apart. In between, the strongest absorption falls back to 0.59 per μm, at 2.15 eV.", "Up to 9 eV, the mean ε₂, smoothed by 0.1 eV, has peaks of 4.5 at 4.5 eV, 5.4 at 5.8 eV and 6.0 at 8.2 eV.", "Light of 589 nm lies above the direct gap, so the index there is the real part of a complex one, which we haven't tested and which can change fast with the wavelength. The mean index rises by 0.2260 from 656 to 486 nm, for an Abbe number of 6.9, which doesn't count, since the crystal absorbs at or near those wavelengths.", "Sunlight (AM1.5G) offers 27.0 mA/cm² above the band gap of 1.56 eV, of which a film 500 nm thick on a mirror, with no reflection at its front, absorbs 13.2 by direct transitions. With only the radiative loss of a perfect absorber with that gap, a film's efficiency would be 15.0%.", "A weaker band lies below the main absorption, and the onset at 1 per μm may be either's.", "The remaining notes are on the crystal's structure and ground state.", "Another structure of this formula, one from the Materials Project in space group P1 too but with its atoms arranged differently, lies 6 meV per atom below the crystal.", "The magnetic order is undecided, since the lowest states are too close to rank with confidence."]}, "run_times": {"this_property": ["HSE06 single point with band energies, 2 runs (40 atoms, 16 k-points, bands at 6 k-points, spin-polarised): 4.7 to 4.9 min each on 16 vCPUs (AMD EPYC).", "PBEsol+U single point, 2 runs (40 atoms, 9 k-points, spin-polarised): 63 s to 1.9 min each on 4 vCPUs.", "PBEsol+U search for the lowest filling of the orbitals (40 atoms, 9 k-points, spin-polarised, light settings): 14 min on 4 vCPUs (AMD EPYC).", "r²SCAN+U single point with independent-particle optics (40 atoms, 100 k-points, 50-point k-mesh for the optics, 367 bands, k·p interpolation between the k-points, spin-polarised): 5.2 min on 16 vCPUs (AMD EPYC).", "r²SCAN+U single point with independent-particle optics (40 atoms, 100 k-points, 1 k-point for the optics, 129 empty bands, spin-polarised): 15 min on 16 vCPUs (AMD EPYC).", "Together these used 9.0 vCPU-hours."]}}